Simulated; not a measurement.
{"formula": "Ba6Ge25", "space_group": "P4_132", "property": "sound speeds, the Debye temperature, and rough estimates of the thermal conductivity", "method": {"name": "Christoffel's equation for sound, starting from the crystal as relaxed in PBE", "program": "dft", "run_in": "PBE", "by_quantity": ["Debye temperature, longitudinal speed of sound, transverse speed of sound: PBE, from the elastic constants"], "in_general": "The elastic constants, from strained cells in the ground state's own method, give the speeds and the Debye temperature. Cahill's model gives the conductivity of a glass, and Slack's formula a rough one for the crystal, with no scattering calculated and the anharmonicity guessed from Poisson's ratio. In our test on 51 measured crystals, with r²SCAN's elastic constants, Slack's was typically off by a factor of 2.6, either way. The ground state's own program gives the stresses. Our own scripts fit the elastic constants to them, and apply the published formulas."}, "caution": "Some of these results are doubtful; see the notes after them.", "values": {"longitudinal_sound_speed_of_a_polycrystal_in_km/s": 3.47, "shear_sound_speed_of_a_polycrystal_in_km/s": 1.94, "Debye_mean_of_the_sound_speeds_in_km/s": 2.16, "highest_sound_speed_in_any_direction_in_km/s": 3.48, "lowest_sound_speed_in_any_direction_in_km/s": 1.92, "acoustic_impedance_of_a_polycrystal_in_MRayl": 18.8, "Debye_temperature_from_the_elastic_constants_in_K": 216, "least_lattice_thermal_conductivity_at_300_K_by_Cahill's_model_in_W/(m_K)": 0.45, "lattice_thermal_conductivity_at_300_K_by_Slack's_formula_in_W/(m_K)": null}, "structure": {"cell": {"a": 14.79}, "sites": [["Ba", "4a", 0.375, 0.375, 0.375], ["Ba", "8c", 0.0581, 0.0581, 0.0581], ["Ba", "12d", 0.125, 0.1887, 0.4387], ["Ge", "8c", 0.2188, 0.2188, 0.2188], ["Ge", "8c", 0.8256, 0.8256, 0.8256], ["Ge", "12d", 0.125, 0.829, 0.079], ["Ge", "24e", -0.0014, 0.2961, 0.0423], ["Ge", "24e", 0.0108, 0.3748, 0.3166], ["Ge", "24e", 0.085, 0.5835, 0.6483]], "relaxed_in": "PBE", "starting_structure": "a measured one from the Crystallography Open Database"}, "notes_on_the_results": {"notes": ["Sound, from the elastic constants by the DFT code's PBE: in a polycrystal 3.47 km/s lengthwise and 1.94 in shear, from a bulk modulus of 38.1 GPa, a shear modulus of 20.3 GPa and a density of 5.42 g/cm³. Its acoustic impedance is 18.8 MRayl.", "The three waves' speeds in km/s are 3.45, 1.95 and 1.95 along a. Over all directions they range from 1.92 to 3.48.", "Debye temperature: 216 K, from a mean speed of 2.16 km/s, which is over the single crystal's directions and weights the slowest waves most.", "Cahill's model gives 0.45 W/(m K) at 300 K for the conductivity that its lattice would have as a glass, which is roughly the least that it could have.", "In PBE it is a metal, whose electrons carry and scatter heat, so Slack's estimate is left out.", "A strain moves atoms by up to 0.18 Å, so a constant may depend on the strain's size."]}, "run_times": {"this_calculation": ["PBE relaxation in a fixed cell for the elastic constants, 4 runs (124 atoms, 5×5×5 k-mesh): from 2.2 h (12 steps) to 9.7 h (13 steps) on 32 vCPUs, summing to 22 h.", "PBE relaxation in a fixed cell for the elastic constants, 3 runs (124 atoms, 5×5×5 k-mesh): from 67 min (5 steps) to 96 min (2 steps) on 16 vCPUs (AMD EPYC), summing to 4.1 h.", "PBE single point for the elastic constants (124 atoms, 5×5×5 k-mesh): 18 min on 16 vCPUs (AMD EPYC).", "Together these used 762 vCPU-hours."]}}